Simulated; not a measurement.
{"formula": "Nb2PdPt3", "space_group": "Pmm2", "property": "plasma frequency and Fermi velocity", "method": {"name": "r²SCAN", "program": "The DFT code and BoltzTraP2 26.3.1", "known_error": "In our tests on 28 metals, its plasma frequencies missed the measured ones by 13% in the median and were mostly too high, most of all in the magnets Fe and FeSn, at 1.7 and 2.6 times the measured."}, "notes": ["BoltzTraP2 interpolated the bands from 371 irreducible k-points. The sums over the Fermi surface are at 300 K, without spin–orbit coupling. The plasma frequency is Drude's, unscreened. All electrons are taken to have one mean free path λ, which isn't calculated. Correlations that make electrons heavier are left out."], "values": {"plasma_frequency_eV": 6.08, "rms_fermi_velocity_1e5_m_per_s": 6.25, "resistivity_times_mean_free_path_1e-16_ohm_m2": 8.72, "lowest_plasma_frequency_eV": 3.52, "highest_plasma_frequency_eV": 8.01, "resistivity_times_mean_free_path_along_best_axis_1e-16_ohm_m2": 5.17, "resistivity_times_mean_free_path_along_worst_axis_1e-16_ohm_m2": 24.3}, "structure": {"cell": {"a": 2.812, "b": 3.962, "c": 8.486}, "sites": [["Nb", "1a", 0, 0, 0], ["Nb", "1d", 0.5, 0.5, 0.5001], ["Pd", "1a", 0, 0, 0.6671], ["Pt", "1a", 0, 0, 0.3393], ["Pt", "1d", 0.5, 0.5, 0.1646], ["Pt", "1d", 0.5, 0.5, 0.8327]], "relaxed_in": "r²SCAN", "starting_structure": "a calculated one from the Open Quantum Materials Database"}, "ground_state": {"method": "r²SCAN", "program": "dft", "energy_above_hull_meV_per_atom": 11, "magnetic_order": "none"}, "notes_on_the_results": {"notes": ["The plasma frequency is 8.01 eV along a, 5.84 along b and 3.52 along c, with a root mean square of 6.08. On their own k-mesh, these sums have 0.57 states per eV and atom at the Fermi level.", "The resistivity times λ is 5.17 × 10⁻¹⁶ Ω m² along a, 9.13 along b and 24.3 along c, with a harmonic mean of 8.72."]}, "run_times": {"this_property": ["r²SCAN single point with band energies, 2 runs (6 atoms, 480 k-points): 18 s (bands at 150 k-points) and 35 s (bands at 320 k-points) on 4 vCPUs (AMD EPYC).", "r²SCAN single point with band energies (6 atoms, 480 k-points, bands at 371 k-points): 13 s on 16 vCPUs (AMD EPYC).", "BoltzTraP2, band interpolation and Boltzmann transport, 2 runs (6 atoms, 8 bands): 8 s (150 irreducible k-points) and 9 s (371 irreducible k-points) on 4 vCPUs (AMD EPYC).", "Together these used 8.1 vCPU-minutes."]}}